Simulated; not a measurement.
{"formula": "AuSe", "space_group": "C2/m", "property": "relaxed structure and ground state", "method": {"name": "r²SCANh", "program": "dft", "in_general": "The crystal is relaxed with density functional theory in a plane-wave PAW code, using r²SCANh, a hybrid of r²SCAN with a tenth of exact exchange, with spin. DFT starts from a learned potential's guess (PET-MAD or PET-OMat) where that lies near the starting structure, and from the starting structure too where the guess goes far. A few collinear magnetic orders are tried wherever a moment survives, and the relaxation keeps the starting symmetry unless such an order lowers it. All this is at 0 K, for perfectly ordered crystals, without zero-point energy, spin–orbit coupling, a Hubbard U or long-range dispersion forces. Here r²SCAN relaxes each crystal first and searches its magnetic orders. r²SCANh then relaxes it again on a coarser k-mesh, and its energy is corrected to the usual mesh by the change that r²SCAN shows between the two. That leaves an error of about 2 meV per atom in an insulator, and up to 20 in a metal. Where both functionals give a crystal no moments and a gap of over 0.15 eV, and r²SCAN shows that the coarser mesh displaces its structure, that is corrected in the same way.", "caveats": ["Another known form has the same space group, so a measurement may be of that."]}, "values": {"volume_Å3_per_atom": 25.27, "density_g_per_cm3": 9.07, "formation_energy_eV_per_atom": -0.143, "band_gap_eV": 0.7, "least_direct_gap_eV": 1.76, "magnetic_order": "none"}, "structure": {"cell": {"a": 8.936, "b": 3.677, "c": 6.338, "beta": 103.88}, "sites": [["Au", "2a", 0, 0, 0], ["Au", "2d", 0, 0.5, 0.5], ["Se", "4i", 0.1457, 0, 0.7237]], "relaxed_in": "r²SCANh", "starting_structure": "a measured one from the Crystallography Open Database", "before_relaxation": {"space_group": "C2/m", "cell": {"a": 8.355, "b": 3.663, "c": 6.262, "beta": 106.03}, "sites": [["Au", "2a", 0, 0, 0], ["Au", "2d", 0, 0.5, 0.5], ["Se", "4i", 0.162, 0, 0.732]]}}, "measured": ["Measured at an unlisted temperature: a = 8.355 Å, b = 3.663 Å, c = 6.262 Å and β = 106.03° (Rabenau and Schulz, Journal of the Less Common Metals, 1976; COD 1510294). The relaxed volume is 9.8% larger. In the measured cell, the relaxed fractional coordinates put every atom within 0.14 Å of its measured place."], "notes_on_the_results": {"notes": ["Relaxed AuSe: space group C2/m, 4 atoms in the primitive cell, 25.27 Å³ per atom, 9.07 g/cm³", "Neighbours: Au1 has 2 Se at 2.42 Å (180° apart). Au2 has 4 Se at 2.49 Å [AuSe₄ square, angles 85 to 95°]. Se has 3 Au (1 at 2.42 and 2 at 2.49 Å). The shortest Au–Au distance is 3.66 Å.", "The strongest bonds, judged by their lengths, form layers, and the shortest contact between those is Au–Se at 3.72 Å.", "Formation energy: −0.143 eV per atom, from fcc Au (space group Fm-3m) and trigonal Se (space group P3_121).", "Magnetism: no moments.", "r²SCAN had relaxed the crystal to 25.08 Å³ per atom.", "Band gap (r²SCANh): 0.70 eV, indirect, from the zone-boundary point k = (1, 0, −0.5) to a point near k = (1, 0.29, 0). The least direct gap is 1.76 eV, at a point near k = (0.8, 0.25, 0.18). On this structure r²SCAN's gap is 0.33 eV, and its least direct gap is 1.29 eV. Here k is in the reciprocal axes of the conventional cell."]}, "run_times": {"this_calculation": ["r²SCAN single point, 4 runs (4 atoms): from 5 s (98 k-points, spin-polarised) to 9 s (400 k-points) on 4 vCPUs (AMD EPYC), summing to 27 s.", "r²SCAN relaxation (4 atoms, 192 k-points, 8 steps): 11 s on 4 vCPUs (AMD EPYC).", "r²SCAN relaxation (4 atoms, 400 k-points, 2 steps): 3 s on 16 vCPUs (AMD EPYC).", "r²SCANh relaxation (4 atoms, 100 k-points, 6 steps): 22 s on 16 vCPUs (AMD EPYC).", "r²SCAN single point with band energies, 3 runs (4 atoms, 240 k-points): from 7 s (bands at 44 k-points) to 15 s (bands at 354 k-points) on 4 vCPUs (AMD EPYC), summing to 29 s.", "r²SCANh single point (4 atoms, 162 k-points): 7 s on 16 vCPUs (AMD EPYC).", "r²SCANh single point with band energies (4 atoms, 162 k-points, bands at 4 k-points): 16 s on 16 vCPUs (AMD EPYC).", "Together these used 17 vCPU-minutes."]}}